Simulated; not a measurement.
{"formula": "Pd2HfIn", "space_group": "Fm-3m", "property": "relaxed structure and ground state", "method": {"name": "RPBE", "program": "dft", "in_general": "The crystal is relaxed with density functional theory in a plane-wave PAW code, using RPBE, a GGA functional, with spin. DFT starts from a learned potential's guess (PET-MAD or PET-OMat) where that lies near the starting structure, and from the starting structure too where the guess goes far. A few collinear magnetic orders are tried wherever a moment survives, and the relaxation keeps the starting symmetry unless such an order lowers it. All this is at 0 K, for perfectly ordered crystals, without zero-point energy, spin–orbit coupling, a Hubbard U or long-range dispersion forces."}, "values": {"volume_Å3_per_atom": 18.42, "density_g_per_cm3": 11.41, "formation_energy_eV_per_atom": -0.652, "band_gap_eV": 0.0, "magnetic_order": "none"}, "structure": {"cell": {"a": 6.655}, "sites": [["Pd", "8c", 0.25, 0.25, 0.25], ["Hf", "4a", 0, 0, 0], ["In", "4b", 0.5, 0.5, 0.5]], "relaxed_in": "RPBE", "starting_structure": "a calculated one from the Materials Cloud three-dimensional crystals database, as copied in the data set Massive Atomic Diversity", "before_relaxation": {"space_group": "Fm-3m", "cell": {"a": 6.502}, "sites": [["Pd", "8c", 0.25, 0.25, 0.25], ["Hf", "4a", 0, 0, 0], ["In", "4b", 0.5, 0.5, 0.5]]}}, "notes_on_the_results": {"notes": ["Relaxed Pd₂HfIn: space group Fm-3m, 4 atoms in the primitive cell, 18.42 Å³ per atom, 11.41 g/cm³", "Neighbours: Pd has 4 Hf at 2.88 Å, 4 In at 2.88 Å and 6 Pd at 3.33 Å. Hf has 8 Pd at 2.88 Å and 6 In at 3.33 Å. In has 8 Pd at 2.88 Å and 6 Hf at 3.33 Å.", "Formation energy: −0.652 eV per atom, from fcc Pd (space group Fm-3m, ferromagnetic in RPBE, unlike the real metal), hcp Hf (space group P6_3/mmc) and tetragonal In (space group I4/mmm).", "Magnetism: no moments. No lower state came from starting with parallel or opposed spins.", "Band gap (RPBE): none, so it is a metal. The density of states at the Fermi level, averaged over about 0.1 eV, is 0.61 per eV per atom."]}, "run_times": {"this_calculation": ["RPBE single point, 8 runs: from 3 s (4 atoms, 432 k-points, spin-polarised, light settings) to 8 s (8 atoms, 256 k-points, spin-polarised, light settings) on 4 vCPUs (AMD EPYC), summing to 35 s.", "RPBE relaxation, 2 runs (4 atoms): 5 s (14×14×14 k-mesh, 2 steps) and 6 s (8×8×8 k-mesh, 6 steps) on 4 vCPUs (AMD EPYC).", "RPBE single point with band energies (4 atoms, 9×9×9 k-mesh, bands at 108 k-points): 5 s on 4 vCPUs (AMD EPYC).", "Together these used 3.4 vCPU-minutes."]}}